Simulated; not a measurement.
{"formula": "Ca2Pd3Ga4", "space_group": "Cmce", "property": "plasma frequency and Fermi velocity", "method": {"name": "r²SCAN", "program": "The DFT code and BoltzTraP2 26.3.1", "known_error": "In our tests on 28 metals, its plasma frequencies missed the measured ones by 13% in the median and were mostly too high, most of all in the magnets Fe and FeSn, at 1.7 and 2.6 times the measured."}, "notes": ["BoltzTraP2 interpolated the bands from 1994 irreducible k-points. The sums over the Fermi surface are at 300 K, without spin–orbit coupling. The plasma frequency is Drude's, unscreened. All electrons are taken to have one mean free path λ, which isn't calculated. Correlations that make electrons heavier are left out."], "values": {"plasma_frequency_eV": 4.14, "rms_fermi_velocity_1e5_m_per_s": 5.23, "resistivity_times_mean_free_path_1e-16_ohm_m2": 16.3, "lowest_plasma_frequency_eV": 3.8, "highest_plasma_frequency_eV": 4.73, "resistivity_times_mean_free_path_along_best_axis_1e-16_ohm_m2": 13.7, "resistivity_times_mean_free_path_along_worst_axis_1e-16_ohm_m2": 19.4}, "structure": {"cell": {"a": 5.6, "b": 15.17, "c": 7.772}, "sites": [["Ca", "8f", 0, 0.107, 0.4002], ["Pd", "4a", 0, 0, 0], ["Pd", "8e", 0.25, 0.268, 0.25], ["Ga", "8e", 0.25, 0.4361, 0.25], ["Ga", "8f", 0, 0.1839, 0.0154]], "relaxed_in": "r²SCAN", "starting_structure": "a calculated one from the Alexandria database"}, "ground_state": {"method": "r²SCAN", "program": "dft", "energy_above_hull_meV_per_atom": 52, "magnetic_order": "none"}, "notes_on_the_results": {"notes": ["The plasma frequency is 4.73 eV along c, 3.82 along b and 3.80 along a, with a root mean square of 4.14. On their own k-mesh, these sums have 0.44 states per eV and atom at the Fermi level.", "The resistivity times λ is 13.7 × 10⁻¹⁶ Ω m² along c, 17.0 along a and 19.4 along b, with a harmonic mean of 16.3."]}, "run_times": {"this_property": ["r²SCAN single point with band energies, 11 runs (18 atoms, 144 k-points): from 19 s (bands at 50 k-points) to 3.2 min (bands at 664 k-points) on 16 vCPUs, summing to 12 min.", "BoltzTraP2, band interpolation and Boltzmann transport, 5 runs (18 atoms, 8 bands): from 4 s (50 irreducible k-points) to 30 s (1,994 irreducible k-points) on 4 vCPUs, summing to 53 s.", "Together these used 3.3 vCPU-hours."]}}